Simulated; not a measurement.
{"material": "amorphous SiO₂/largely crystalline HfO₂ with an oxide layer of 75% Pm and 25% Mg", "family": "dipole layers between amorphous silica and largely crystalline hafnia", "design": {"dopant": "Pm", "codopant": "Mg", "share": 25}, "added_cations_1e14_per_cm2": {"Mg": 1.81, "Pm": 5.44}, "method": "Learned potentials made this structure. NEP89 quenched the two films, and PET-MAD relaxed them, and then, with every mass set to 25 u, melted the middle of the stack at 5000 K, held it at 3200 K for 4.5 ps, cooled it to 1400 K in 9 ps and then to 100 K, and relaxed it. r²SCAN in our DFT code at 500 eV (PAW, Γ point, dipole correction) then relaxed it for up to 12 steps, towards 0.12 eV/Å. Atoms tagged 0 stayed where the potentials put them, and those tagged 2 moved as one body. The undoped stacks' and crystalline oxides' values were calculated beforehand in our DFT code, with the same PAW files. A threshold shift is the vacuum step of a blank, which is the same stack with a layer of HfO₂, less this stack's. The learned potential is poor for open 4f shells, so it melted La in place of Pm, and only the DFT relaxation tells the two apart. There Pm is trivalent, with its 4f electrons held in the core, so their levels are left out of the gap.", "check_against_measurements": "This method missed its check: for six elements, differences between mean shifts were 0.32 V off, where 0.25 was allowed and predicting no change gives 0.44. That supports a large change's direction, and not its size. The other quantities are unchecked. No measured shift was compared for Pm.", "limits": "There is no silicon channel, gate metal or fixed charge, and the layer was put at the interface by hand. The potentials have no explicit long-range electrostatics. PET-MAD's energies favour large dipoles more than r²SCAN's do, so it probably exaggerates differences between layers. The slab's free faces can set its gap. The melt's height is fixed by an assumed volume for each oxide, which the added thickness mostly repeats.", "note": "This is one small glass. Its step scatters from glass to glass by 0.6 to 1.2 V, depending on the layer, so only the mean of many is a prediction. A state's shares are as our DFT code divides it among the atoms, and another division would give other shares.", "caution": "Some of these results are doubtful; see the notes after them.", "zero_of_the_shifts": "The blank only adds HfO₂ to HfO₂, which should shift nothing, yet its vacuum step lies 0.26 ± 0.05 V from that of the stack with no layer, for an unknown cause. So the zero of these shifts is unsure by about that much, and those from the blank were mostly more negative than the measured ones.", "threshold_shift_of_all_cells_V": {"mean": -0.619, "standard_error": 0.078, "cells": 128, "mean_from_the_stack_with_no_layer": -0.355}, "r2SCAN": {"vacuum_step_hafnia_less_silica_eV": 0.574, "slab_gap_eV": 3.354, "highest_filled_state_shares": {"Si": 0.0, "O": 0.94, "Hf": 0.06, "Mg": 0.0, "Pm": 0.0}, "lowest_empty_state_shares": {"Si": 0.25, "O": 0.69, "Hf": 0.01, "Mg": 0.0, "Pm": 0.04}, "threshold_shift_V": -1.735, "largest_force_left_eV_per_angstrom": 0.077, "dopants": {"Mg": {"effective_coordination_number": 4.39, "oxygen_bond_angstrom": 2.047, "share_of_its_oxygens_on_Si": 0.33, "share_of_its_oxygens_on_Hf": 0.89}, "Pm": {"effective_coordination_number": 5.06, "oxygen_bond_angstrom": 2.351, "share_of_its_oxygens_on_Si": 0.46, "share_of_its_oxygens_on_Hf": 0.64}}, "Si_O_Si_bridges": 43, "oxygens_on_one_Si": 11, "O_O_bonds": 0}, "structure_from_the_learned_potentials": {"cell_angstrom": [10.5, 10.5, 30.0], "elements": "Si Si O O Si O Si O Si Si O O O O O O Si O O Si O O Si O O O O O Si O O O O Si O O Si Si O O Si O Si Si O O Si Si O O O O O O Si O O O O O O O Si O O Si O Si Si O O Si O O O O O O Hf O Hf O O O Hf O O O O O O O Hf O O Hf O O O Hf O Hf Hf Hf Hf O Hf O Hf Hf O Hf O O O O O Hf O O Hf Hf O O Hf Hf O O O O O O O O O Hf Hf O O O Hf O Hf Hf O O O O O O Mg Pm Mg O Pm O O Pm Pm Pm O Pm O", "tags": "0101000011100001110111100100111111100110000111000101011000111001111011102221111221112111112212221111212212212112212121122121211112111222112111121111111111111111111", "positions_angstrom": [[4.026, 0.804, 6.446], [7.646, 6.993, 11.79], [7.85, 9.579, 5.6], [6.97, 7.321, 10.336], [6.425, 9.243, 6.358], [7.815, 1.216, 8.814], [9.622, 6.257, 6.276], [5.628, 2.714, 9.094], [3.573, 8.65, 10.202], [2.764, 2.412, 11.053], [3.204, 5.475, 14.054], [0.784, 2.546, 5.756], [5.471, 4.987, 5.807], [0.204, 5.222, 5.575], [9.85, 6.064, 7.894], [4.61, 7.735, 9.261], [7.058, 2.307, 9.692], [10.311, 0.017, 12.028], [6.724, 6.075, 7.868], [5.921, 6.67, 9.269], [10.322, 4.392, 10.001], [3.491, 3.759, 10.528], [8.922, 4.27, 10.775], [9.876, 7.841, 5.929], [8.093, 5.905, 5.766], [4.437, 9.541, 11.254], [2.8, 4.302, 5.695], [1.184, 4.244, 7.768], [2.761, 4.856, 15.543], [6.942, 1.714, 11.175], [1.445, 6.277, 9.561], [2.062, 1.835, 9.719], [6.693, 3.106, 13.393], [4.658, 4.012, 9.4], [5.423, 5.301, 10.007], [3.598, 0.368, 7.98], [8.024, 10.09, 8.724], [1.236, 7.014, 10.998], [2.734, 7.658, 11.23], [4.524, 2.376, 6.29], [1.084, 0.961, 6.059], [5.212, 10.276, 5.974], [9.383, 9.387, 6.17], [9.568, 9.242, 11.327], [8.581, 5.676, 11.482], [3.954, 1.55, 11.713], [1.238, 4.073, 6.156], [2.177, 0.593, 8.769], [4.113, 4.438, 7.947], [4.626, 10.403, 13.772], [6.049, 7.687, 5.959], [2.385, 9.636, 9.592], [2.629, 0.649, 5.578], [8.493, 9.691, 10.209], [7.69, 2.18, 12.534], [6.734, 9.429, 7.96], [9.28, 9.691, 7.775], [1.032, 0.646, 7.646], [7.86, 3.715, 9.713], [1.379, 3.921, 15.703], [0.902, 6.203, 12.344], [10.432, 10.447, 5.477], [4.257, 4.004, 6.39], [8.198, 0.99, 13.434], [6.734, 6.745, 13.075], [0.982, 0.876, 12.825], [8.624, 8.268, 12.289], [0.467, 5.274, 8.788], [3.887, 0.073, 12.397], [0.175, 8.223, 10.747], [1.495, 2.338, 12.086], [6.55, 6.152, 6.273], [5.582, 9.833, 23.711], [8.047, 8.414, 22.368], [3.032, 9.957, 23.824], [6.625, 8.233, 18.52], [5.116, 1.269, 16.417], [0.362, 1.213, 21.873], [0.722, 9.775, 16.472], [0.055, 9.985, 23.867], [9.883, 1.41, 23.514], [3.732, 3.387, 15.205], [0.289, 8.259, 21.737], [7.374, 1.504, 18.228], [9.65, 4.748, 23.381], [1.932, 6.325, 16.013], [9.834, 3.004, 19.298], [4.065, 7.877, 15.44], [6.696, 10.218, 20.177], [0.139, 4.76, 21.64], [3.143, 6.614, 23.752], [8.072, 4.562, 22.197], [8.165, 7.116, 18.632], [0.647, 3.073, 23.661], [8.516, 6.44, 23.842], [6.803, 10.018, 22.141], [3.764, 5.114, 16.947], [9.581, 8.506, 18.746], [7.337, 2.87, 20.73], [4.594, 9.883, 15.776], [5.611, 1.358, 21.905], [3.375, 7.278, 17.278], [4.286, 8.296, 23.262], [1.976, 3.069, 22.135], [5.127, 8.907, 19.477], [2.799, 8.324, 21.848], [1.688, 10.02, 22.218], [9.291, 0.026, 16.46], [4.338, 1.11, 23.515], [2.471, 1.21, 19.207], [4.315, 6.917, 19.06], [9.709, 8.089, 23.419], [0.456, 6.5, 23.723], [5.438, 8.349, 21.515], [2.877, 4.862, 21.907], [2.005, 2.913, 20.083], [5.864, 1.8, 24.523], [6.079, 1.66, 19.789], [7.898, 6.751, 16.608], [8.734, 3.02, 24.223], [7.012, 6.388, 22.325], [9.35, 1.526, 18.006], [8.122, 0.93, 22.793], [0.679, 1.471, 14.272], [4.406, 4.997, 23.416], [8.223, 4.718, 16.717], [0.778, 0.715, 18.038], [4.191, 9.139, 17.651], [8.132, 6.438, 20.551], [3.563, 3.074, 23.586], [4.321, 0.472, 19.488], [1.484, 6.483, 19.968], [2.768, 2.369, 17.547], [5.635, 6.826, 23.699], [2.816, 1.206, 21.994], [1.77, 6.524, 22.154], [8.54, 4.351, 20.135], [7.15, 4.983, 18.702], [6.095, 4.353, 24.203], [4.963, 3.259, 19.055], [4.658, 3.094, 17.062], [8.863, 5.033, 14.828], [0.809, 8.291, 19.579], [6.924, 2.867, 23.283], [8.995, 3.166, 12.004], [1.725, 9.984, 20.144], [5.47, 5.215, 21.63], [6.589, 9.629, 15.533], [0.203, 8.546, 14.97], [1.628, 8.36, 17.71], [2.173, 2.001, 15.618], [8.276, 8.282, 14.948], [5.271, 5.186, 19.624], [2.259, 10.328, 12.682], [2.189, 7.654, 14.0], [2.456, 10.446, 15.743], [6.416, 3.89, 16.154], [7.338, 1.388, 15.522], [0.067, 4.218, 13.79], [1.18, 4.476, 18.545], [9.175, 2.875, 16.585], [5.583, 4.907, 14.113], [9.577, 5.403, 18.275]]}, "structure_after_r2SCAN": {"cell_angstrom": [10.5, 10.5, 30.0], "elements": "Si Si O O Si O Si O Si Si O O O O O O Si O O Si O O Si O O O O O Si O O O O Si O O Si Si O O Si O Si Si O O Si Si O O O O O O Si O O O O O O O Si O O Si O Si Si O O Si O O O O O O Hf O Hf O O O Hf O O O O O O O Hf O O Hf O O O Hf O Hf Hf Hf Hf O Hf O Hf Hf O Hf O O O O O Hf O O Hf Hf O O Hf Hf O O O O O O O O O Hf Hf O O O Hf O Hf Hf O O O O O O Mg Pm Mg O Pm O O Pm Pm Pm O Pm O", "tags": "0101000011100001110111100100111111100110000111000101011000111001111011102221111221112111112212221111212212212112212121122121211112111222112111121111111111111111111", "positions_angstrom": [[4.026, 0.804, 6.446], [7.675, 7.041, 11.735], [7.85, 9.579, 5.6], [7.037, 7.364, 10.248], [6.425, 9.243, 6.358], [7.815, 1.216, 8.814], [9.622, 6.257, 6.276], [5.628, 2.714, 9.094], [3.606, 8.663, 10.142], [2.774, 2.428, 11.019], [3.607, 5.813, 13.906], [0.784, 2.546, 5.756], [5.471, 4.987, 5.807], [0.204, 5.222, 5.575], [9.85, 6.064, 7.894], [4.619, 7.722, 9.2], [7.065, 2.31, 9.702], [10.439, -0.005, 11.986], [6.724, 6.075, 7.868], [5.943, 6.681, 9.262], [10.337, 4.384, 9.992], [3.46, 3.792, 10.485], [8.928, 4.285, 10.76], [9.876, 7.841, 5.929], [8.093, 5.905, 5.766], [4.52, 9.573, 11.116], [2.8, 4.302, 5.695], [1.184, 4.244, 7.768], [2.986, 5.15, 15.302], [7.008, 1.711, 11.187], [1.467, 6.269, 9.545], [2.037, 1.84, 9.707], [6.824, 3.044, 13.429], [4.668, 4.024, 9.4], [5.444, 5.31, 10.002], [3.598, 0.368, 7.98], [8.024, 10.09, 8.724], [1.296, 7.016, 10.985], [2.786, 7.687, 11.195], [4.524, 2.376, 6.29], [1.084, 0.961, 6.059], [5.212, 10.276, 5.974], [9.383, 9.387, 6.17], [9.632, 9.245, 11.309], [8.619, 5.719, 11.423], [4.018, 1.583, 11.575], [1.238, 4.073, 6.156], [2.177, 0.593, 8.769], [4.113, 4.438, 7.947], [4.878, 10.493, 13.586], [6.049, 7.687, 5.959], [2.38, 9.626, 9.558], [2.629, 0.649, 5.578], [8.558, 9.713, 10.196], [7.802, 2.14, 12.538], [6.734, 9.429, 7.96], [9.28, 9.691, 7.775], [1.032, 0.646, 7.646], [7.861, 3.724, 9.706], [1.616, 4.171, 15.266], [1.016, 6.208, 12.341], [10.432, 10.447, 5.477], [4.257, 4.004, 6.39], [8.377, 0.971, 13.429], [6.631, 6.786, 12.878], [1.106, 0.816, 12.828], [8.663, 8.303, 12.284], [0.467, 5.274, 8.788], [4.039, 0.117, 12.279], [0.202, 8.192, 10.725], [1.559, 2.32, 12.116], [6.55, 6.152, 6.273], [6.045, 10.159, 23.434], [8.51, 8.739, 22.091], [3.495, 10.282, 23.547], [6.974, 8.554, 18.22], [5.354, 1.622, 16.243], [0.822, 1.539, 21.593], [1.029, 10.222, 16.096], [0.518, 10.31, 23.59], [10.346, 1.736, 23.237], [4.009, 3.705, 15.011], [0.754, 8.546, 21.453], [7.705, 1.812, 17.954], [10.114, 5.073, 23.104], [2.11, 6.576, 15.767], [10.211, 3.328, 19.019], [4.192, 8.212, 15.305], [7.069, 10.544, 19.898], [0.651, 5.138, 21.376], [3.606, 6.94, 23.475], [8.535, 4.888, 21.92], [8.535, 7.474, 18.348], [1.11, 3.399, 23.384], [8.979, 6.765, 23.565], [7.266, 10.344, 21.864], [3.827, 5.366, 16.835], [9.872, 8.886, 18.62], [7.726, 3.208, 20.417], [4.853, 10.179, 15.645], [6.074, 1.683, 21.628], [3.554, 7.58, 17.126], [4.75, 8.622, 22.985], [2.44, 3.395, 21.858], [5.501, 9.209, 19.229], [3.262, 8.649, 21.571], [2.151, 10.345, 21.941], [9.522, 0.286, 16.227], [4.802, 1.436, 23.238], [2.796, 1.529, 18.956], [4.692, 7.23, 18.816], [10.172, 8.414, 23.142], [0.919, 6.825, 23.446], [5.895, 8.655, 21.248], [3.34, 5.187, 21.63], [2.377, 3.247, 19.828], [6.327, 2.126, 24.246], [6.427, 1.979, 19.542], [8.421, 7.141, 16.305], [9.197, 3.345, 23.946], [7.476, 6.714, 22.048], [9.688, 1.866, 17.763], [8.585, 1.255, 22.516], [0.856, 1.336, 14.315], [4.869, 5.323, 23.139], [8.51, 5.069, 16.462], [1.072, 1.032, 17.773], [4.43, 9.425, 17.501], [8.522, 6.76, 20.254], [4.026, 3.4, 23.308], [4.667, 0.836, 19.214], [1.927, 6.82, 19.525], [2.982, 2.759, 17.332], [6.098, 7.152, 23.422], [3.28, 1.531, 21.716], [2.233, 6.849, 21.877], [8.893, 4.696, 19.827], [7.484, 5.349, 18.414], [6.558, 4.678, 23.926], [5.297, 3.599, 18.851], [4.897, 3.439, 16.903], [8.904, 5.201, 14.499], [1.15, 8.634, 19.287], [7.387, 3.192, 23.006], [9.059, 3.186, 11.982], [2.121, 10.289, 19.864], [5.938, 5.517, 21.364], [6.844, 10.0, 15.477], [0.538, 8.897, 14.67], [1.854, 8.75, 17.374], [2.494, 2.329, 15.405], [8.645, 8.886, 14.861], [5.636, 5.528, 19.391], [2.422, 10.322, 12.621], [2.464, 7.826, 13.86], [2.857, 10.872, 15.6], [6.638, 4.264, 16.02], [7.535, 1.699, 15.502], [0.135, 4.393, 13.594], [1.537, 4.795, 18.367], [9.419, 3.177, 16.306], [5.831, 4.976, 13.968], [9.922, 5.684, 18.011]]}, "notes_on_the_results": {"known_limit": "Where our DFT code holds a lanthanide's 4f shell in the core, it uses pslibrary's PAW files with an added f projector. That projector was set by agreement with VASP, so a repeat in VASP isn't wholly independent. "}, "run_times": ["melt and quench of 2 cells with the learned potential PET-MAD, 64 runs (163 atoms): 2,687 to 6,973 s each on 4 vCPUs (AMD EPYC, Intel Xeon).", "r²SCAN relaxation in our DFT code, 128 runs (163 atoms): 160 to 1,145 s each on 16 vCPUs (AMD EPYC, Intel Xeon).", "HSE06 single point in our DFT code, 4 runs (163 atoms): 549 to 961 s each on 16 vCPUs (AMD EPYC, Intel Xeon)."]}